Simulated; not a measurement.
{"formula": "Mn2TaS6", "space_group": "C2/m", "property": "magnetic moments under pressure", "method": {"name": "r²SCAN+rVV10, from cells of slightly less and more volume with the shape and atoms relaxed, at 0 K", "program": "dft", "known_error": "In our tests of r²SCAN on three strongly magnetic metals, the net moment's fall with pressure was within 12% of the measured one in two of them, but three times too small in YFe₂, and in 29 crystals whose d ln m/d ln V was 1 or more, another meta-GGA found no magnetic order in half, and typically differed by a factor of two in the rest."}, "notes": ["Its molecules, chains or layers are only weakly bound to one another, so the modulus, and any slope per GPa, is rough.", "The values leave out spin–orbit coupling.", "The remaining notes are on the crystal's structure and ground state.", "Without a U, r²SCAN+rVV10 can turn an insulating sulfide or selenide with moments into a metal, as r²SCAN did GaV₄S₈ in our tests, though most such metals had no gap in HSE06 either.", "r²SCAN+rVV10 can give a metal moments that are too large, or that the real one lacks, and can choose the wrong order."], "caution": "The crystal's structure or ground state is in some doubt; see the notes after the results.", "values": {"log_moment_slope_with_log_volume": 0.38, "hydrostatic_bulk_modulus_GPa": 29.4}, "structure": {"cell": {"a": 15.067, "b": 3.407, "c": 14.246, "beta": 106.65}, "sites": [["Mn", "4i", 0.3282, 0, 0.0813], ["Mn", "4i", 0.3337, 0, 0.5829], ["Ta", "4i", 0.0128, 0, 0.75], ["S", "4i", 0.1644, 0, 0.3032], ["S", "4i", 0.1713, 0, 0.0346], ["S", "4i", 0.173, 0, 0.5325], ["S", "4i", 0.1731, 0, 0.7935], ["S", "4i", 0.4951, 0, 0.1283], ["S", "4i", 0.4971, 0, 0.6212]], "relaxed_in": "r²SCAN+rVV10", "starting_structure": "a calculated one from the Alexandria database"}, "ground_state": {"method": "r²SCAN+rVV10", "program": "dft", "energy_above_hull_meV_per_atom": 30, "magnetic_order": "antiferromagnetic"}, "notes_on_the_results": {"notes": ["With 2% less and more volume (steps of 0.02 in ln V), and the shape and atoms relaxed, in the same magnetic order, the pressure changes by +0.66 and −0.52 GPa, which is a bulk modulus of 29.4 GPa. Each 1% of volume changes a by 0.48%, b by 0.15% and c by 0.53%, and the angles too.", "The integral of the spin density's size, which is 0.85 μB per atom, changes by −0.75% when squeezed and by +0.77% when stretched, so d ln m/d ln V is 0.38.", "The remaining notes are on the crystal's structure and ground state.", "The crystal's relaxation began in space group C2/m with 9 atoms in the primitive cell, and didn't keep that symmetry.", "Against the structure on which the magnetic orders were first compared, the lowest one's relaxation strains the crystal by up to 1.8% and shifts atoms by up to 0.19 Å."]}, "run_times": {"this_property": ["r²SCAN+rVV10 relaxation in a fixed cell, 9 runs (36 atoms, 150 k-points, spin-polarised): from 2.0 min (4 steps) to 3.8 min (7 steps) on 16 vCPUs (AMD EPYC), summing to 25 min."]}}